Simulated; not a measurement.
{"formula": "Y3AlO6", "space_group": "Cmc2_1", "property": "point defect", "of": {"defect": "Y vacancy", "site": ["Y", "8b", 0.1927, 0.3941, 0.0447]}, "method": {"name": "r²SCAN supercell at one k-point, searched from several starting structures in PBEsol, corrected for its size, and set against HSE06's band edges", "program": "VASP 6.6.1, with our DFT code for the band edges and the permittivity, and pydefect 0.10.1 for the correction", "known_error": "This sort of defect wasn't checked systematically, but donors' levels deeper than 0.1 eV were 0.4 eV from measured ones on average, and anion vacancies' 0.6 eV; formation energies were 0.5 eV off for Schottky and Frenkel pairs, nearly all in halides, and a like calculation of neutral oxygen vacancies was 0.8 eV off."}, "notes": ["The remaining notes are on the crystal's structure and ground state.", "The gap in r²SCAN is typically 20 to 30% too narrow, by our tests."], "caution": "Some of these results are doubtful; see the notes after them.", "structure": {"cell": {"a": 8.818, "b": 11.051, "c": 5.355}, "sites": [["Y", "4a", 0, 0.1032, 0], ["Y", "8b", 0.1927, 0.3941, 0.0447], ["Al", "4a", 0, 0.3056, 0.5813], ["O", "4a", 0, 0.2864, 0.2539], ["O", "4a", 0, 0.4548, 0.7065], ["O", "8b", 0.153, 0.238, 0.7453], ["O", "8b", 0.1605, 0.0157, 0.2738]], "relaxed_in": "r²SCAN", "starting_structure": "a calculated one from the Materials Project"}, "values": {"host_band_gap_eV": 6.08, "stable_charges": [2, 1, 0, -1, -2, -3], "transition_levels": [{"charges": "+2/+1", "above_valence_band_eV": 0.5, "below_conduction_band_eV": 5.58}, {"charges": "+1/0", "above_valence_band_eV": 1.11, "below_conduction_band_eV": 4.97}, {"charges": "0/-1", "above_valence_band_eV": 1.45, "below_conduction_band_eV": 4.62}, {"charges": "-1/-2", "above_valence_band_eV": 1.89, "below_conduction_band_eV": 4.18}, {"charges": "-2/-3", "above_valence_band_eV": 1.91, "below_conduction_band_eV": 4.17}], "formation_energy_with_fermi_level_at_valence_band_top_eV": {"+3": 3.89, "+2": 3.74, "+1": 4.24, "0": 5.34, "-1": 6.8, "-2": 8.69, "-3": 10.6}, "formation_energy_with_fermi_level_in_mid_gap_eV": 1.48, "growth_for_these_energies": {"favours_the_defect": "most", "chemical_potentials_from_elements_at_0_K_eV": {"Y": -8.03}, "in_equilibrium_with": ["the phases into which the crystal would decompose, in its place", "O₂ gas at 1000 K and 1 bar", "solid Y₂O₃ from the Materials Project"]}, "opposite_growth": {"chemical_potentials_from_elements_at_0_K_eV": {"Y": -1.36}, "in_equilibrium_with": ["the phases into which the crystal would decompose, in its place", "solid Y₂O₃ from the Materials Project", "solid YAlO₃ from the Materials Project", "solid YAl₂ from the Materials Project"], "adds_to_formation_energy_eV": 6.67}, "unpaired_electrons": {"+2": 1, "+1": 0, "0": 1, "-1": 0, "-2": 1, "-3": 0}, "capture_of_a_carrier": {"charge_before": -2, "captures": "electron", "zero_phonon_line_eV": 4.17, "relaxation_energy_eV": 1.1, "mean_phonon_energy_meV": 54, "huang_rhys_factor": 20.2, "classical_barrier_to_nonradiative_capture_eV": 2.16, "emission_peak_if_radiative_eV": 3.07, "emission_width_at_300_K_eV": 0.65}}, "ground_state": {"method": "r²SCAN", "program": "our DFT code", "energy_above_hull_meV_per_atom": 15, "magnetic_order": "none"}, "notes_on_the_results": {"notes": ["Charges from +3 to −3 were calculated, in a supercell of 80 atoms whose images lie 10.3 Å apart. There, at one mean-value k-point, away from Γ, VASP relaxed 72 defect structures with PBEsol, and then, with r²SCAN, the best at each charge that the defect held. A relaxation stops, often at its first step in the second functional, once it is predicted to gain under 4 meV more in the first or 8 meV in the second, and that gain is counted. One that runs out of steps may have up to 50 meV left. The size correction (after Kumagai and Oba) uses a static permittivity of 12.8 to 13.7 by axis. Of two sites it is on the one that is lowest at a charge of −3, by 0.62 eV in PBEsol. Its other charges were started only there, and on another site its levels may differ.", "Aligned by the mean electrostatic potential, HSE06's valence-band top lies 0.76 eV below r²SCAN's, and its conduction-band bottom 0.21 eV above r²SCAN's, whose gap is 5.10 eV with the supercell's settings. Unless it is said below, a deep level stays put while those edges move, so its depth changes by that edge's shift.", "At a charge of −3, its 7 nearest O (at first 2.18 to 2.57 Å away) move about 0.2 Å outwards. At a charge of −2, with one unpaired electron and 83% of the atoms' spin on two O, its 7 nearest O (at first 2.18 to 2.57 Å away) move by up to 0.3 Å outwards. At a charge of −1, its 7 nearest O (at first 2.18 to 2.57 Å away) move by up to 0.3 Å outwards and 0.5 Å inwards, and two O have formed a bond of 1.51 Å. At a charge of 0, with one unpaired electron and 86% of the atoms' spin on two O, one O atom nearby moves 1.0 Å, and then has 1 O at 1.35 Å. At a charge of +1, one O atom nearby moves 2.2 Å, into the empty site, and then has 2 O at 1.47 Å.", "These energies put the crystal 15 meV per atom above its competing phases of other formulas, which is within the functional's error, so it is taken as level with them, which narrows the chemical potentials' range or fixes them.", "At a charge of −2 the defect can capture an electron from the conduction-band bottom, which frees 4.17 eV. The atoms then move, by 1.9 amu^½ Å in mass-weighted distance, and give 1.10 eV to phonons, so the emission peaks at 3.07 eV. Of that relaxation, 0.36 eV is the correction for the cell's size, mostly for the ions' polarisation beyond it. The motion and its forces are only those within the cell. By the forces that set off that motion, the phonons' mean energy is 54 meV, and so the Huang–Rhys factor is 20. That makes the band 0.57 eV wide at half its height in the cold, and 0.65 eV at 300 K. The two states' parabolas cross 2.2 eV up, which is the classical barrier to capture without light. Any error in HSE06's gap passes into these energies. Stiff modes rule the phonons' mean energy, so the Huang–Rhys factor is a lower bound. The electron is taken from its band's edge, though by this method it first traps itself in this crystal, by 0.61 eV, which would lower the zero-phonon line by as much. In our tests in GaN, this method's emission peaks were 0.15 to 0.9 eV too low.", "At a charge of 0 at least one starting structure didn't settle, or rearranged the whole cell, and is left out. At a charge of −1 or above, the vacancy's holes can bond the anions around it in many ways. So further starting structures brought those anions together, or moved one towards the empty site. The most promising new structures, if any, were also relaxed in r²SCAN, and count where it finds them clearly lower. A still lower one isn't ruled out.", "O₂ is taken as no richer than at 1000 K and 1 bar, and all else is at 0 K. With the Fermi level less than 2.54 eV below the conduction-band bottom its energy is below zero, so it would form until it had pushed the Fermi level back.", "At a charge of +3, where it isn't stable, the last carriers may be the band's own, which only so small a cell holds near the defect. The size correction reaches 1.8 eV, so the energy at a charge of −3 is less sure. The level (+2/+1) lies inside r²SCAN's own valence band, and would leave the gap if it moved with that edge to HSE06's. By this method, the last hole at a charge of +2 is bound hardly more deeply, if at all, than one that traps itself in the perfect crystal, which gains 0.62 eV with its self-interaction avoided. So it may belong or pass to the host, and that charge may not be stable. The charge −2 is stable by only 0.01 eV, which is within this method's error, so it may not be stable at all. Its structure at a charge of +2 isn't described here, and may differ by bonds that are broken or made. Only the nearest neighbours are listed, so longer bonds may be left out. HSE06 often makes so wide a gap too narrow, by a few tenths of an eV or, in the widest, by over 2 eV, so levels may lie further from one edge or both than is given, and one just inside the true gap may be missed. The edges' error also passes into the formation energies of charged states, and of those with a shallow or localised carrier.", "The remaining notes are on the crystal's structure and ground state.", "Learned potentials relaxed some other structures of this formula and put them higher, and DFT didn't calculate them, so one may still be lower."]}, "run_times": {"this_property": ["Our DFT code, r²SCAN single point (20 atoms, 48 k-points): 19 s on 4 vCPUs (Intel Xeon Platinum 8488C).", "Our DFT code, HSE06 single point with band energies (20 atoms, 36 k-points, bands at 5 k-points): 1.9 min on 16 vCPUs (AMD EPYC).", "Our DFT code, r²SCAN single point with band energies (20 atoms, 90 k-points, bands at 4 k-points): 14 s on 4 vCPUs (AMD EPYC 9R45).", "Our DFT code, r²SCAN DFPT Γ-point phonons, permittivity and Born charges with their ground state (20 atoms, 48 k-points, further k-points of its own for the field's response): 39 s on 16 vCPUs (AMD EPYC).", "pydefect, finite-size charge corrections, 79 runs: 2 to 3 s each on 4 vCPUs, summing to 3.0 min.", "Its runs, timed or not, include those on the perfect crystal, and any on an element, but not those behind its hull of competing phases."]}}